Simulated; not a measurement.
{"material": "amorphous SiO₂/largely crystalline HfO₂ with an oxide layer of 75% Zr and 25% Nd", "family": "dipole layers between amorphous silica and largely crystalline hafnia", "design": {"dopant": "Zr", "codopant": "Nd", "share": 25}, "added_cations_1e14_per_cm2": {"Nd": 1.81, "Zr": 5.44}, "method": "Learned potentials made this structure. NEP89 quenched the two films, and PET-MAD relaxed them, and then, with every mass set to 25 u, melted the middle of the stack at 5000 K, held it at 3200 K for 4.5 ps, cooled it to 1400 K in 9 ps and then to 100 K, and relaxed it. r²SCAN in our DFT code at 500 eV (PAW, Γ point, dipole correction) then relaxed it for up to 12 steps, towards 0.12 eV/Å. Atoms tagged 0 stayed where the potentials put them, and those tagged 2 moved as one body. The undoped stacks' and crystalline oxides' values were calculated beforehand in our DFT code, with the same PAW files. A threshold shift is the vacuum step of a blank, which is the same stack with a layer of HfO₂, less this stack's. The learned potential is poor for open 4f shells, so it melted La in place of Nd, and only the DFT relaxation tells the two apart. There Nd is trivalent, with its 4f electrons held in the core, so their levels are left out of the gap.", "check_against_measurements": "This method missed its check: for six elements, differences between mean shifts were 0.32 V off, where 0.25 was allowed and predicting no change gives 0.44. That supports a large change's direction, and not its size. The other quantities are unchecked. No measured shift was compared for Nd. No measured shift was compared for Zr.", "limits": "There is no silicon channel, gate metal or fixed charge, and the layer was put at the interface by hand. The potentials have no explicit long-range electrostatics. PET-MAD's energies favour large dipoles more than r²SCAN's do, so it probably exaggerates differences between layers. The slab's free faces can set its gap. The melt's height is fixed by an assumed volume for each oxide, which the added thickness mostly repeats.", "note": "This is one small glass. Its step scatters from glass to glass by 0.6 to 1.2 V, depending on the layer, so only the mean of many is a prediction. A state's shares are as our DFT code divides it among the atoms, and another division would give other shares.", "caution": "Some of these results are doubtful; see the notes after them.", "zero_of_the_shifts": "The blank only adds HfO₂ to HfO₂, which should shift nothing, yet its vacuum step lies 0.26 ± 0.05 V from that of the stack with no layer, for an unknown cause. So the zero of these shifts is unsure by about that much, and those from the blank were mostly more negative than the measured ones. This layer's mean shift is negative from the blank and positive from the stack with no layer, so the calculation doesn't show which way it moves a threshold.", "threshold_shift_of_all_cells_V": {"mean": -0.208, "standard_error": 0.073, "cells": 128, "mean_from_the_stack_with_no_layer": 0.056}, "r2SCAN": {"vacuum_step_hafnia_less_silica_eV": -2.174, "slab_gap_eV": 3.845, "highest_filled_state_shares": {"O": 0.96, "Si": 0.03, "Hf": 0.0, "Nd": 0.01, "Zr": 0.0}, "lowest_empty_state_shares": {"O": 0.35, "Si": 0.01, "Hf": 0.11, "Nd": 0.0, "Zr": 0.54}, "threshold_shift_V": -0.211, "largest_force_left_eV_per_angstrom": 0.114, "dopants": {"Nd": {"effective_coordination_number": 5.47, "oxygen_bond_angstrom": 2.368, "share_of_its_oxygens_on_Si": 0.64, "share_of_its_oxygens_on_Hf": 0.36}, "Zr": {"effective_coordination_number": 5.39, "oxygen_bond_angstrom": 2.095, "share_of_its_oxygens_on_Si": 0.41, "share_of_its_oxygens_on_Hf": 0.62}}, "Si_O_Si_bridges": 40, "oxygens_on_one_Si": 16, "O_O_bonds": 0}, "structure_from_the_learned_potentials": {"cell_angstrom": [10.5, 10.5, 29.0], "elements": "O Si Si Si O O O Si O O O Si Si O Si O Si Si Si O Si O O Si O O O Si Si O O O O O Si O O Si O O Si O O O O Si O O Si O O O O Si O Si O O O Si Si O O Si O O O O O O O O Hf O O Hf O O O O Hf O O Hf Hf O Hf O O O Hf O Hf O O O O O Hf O Hf O O O Hf O O Hf O O Hf Hf O O Hf O O O O Hf Hf O O O O Hf O Hf O O Hf O O O Hf O O O Hf O Hf O O Hf O O Nd O O O Zr O O Nd O O O O O O Zr Zr O Zr Zr Zr O", "tags": "11100011111001000110111001011001110001011000001100101011000001110010000121212211121221122211111221212111221211112122221122111122221211222222112111111111111111111111111", "positions_angstrom": [[5.434, 3.002, 12.202], [5.357, 4.209, 11.148], [6.166, 7.609, 9.271], [1.159, 3.825, 5.988], [6.919, 7.622, 6.004], [6.469, 1.469, 6.225], [9.795, 4.415, 9.957], [8.418, 3.919, 10.753], [8.226, 8.374, 12.576], [7.767, 10.46, 11.06], [6.147, 8.761, 16.022], [8.874, 3.632, 6.313], [10.361, 4.846, 8.489], [2.212, 10.498, 18.132], [3.841, 4.795, 5.792], [1.033, 4.197, 7.575], [7.846, 0.888, 6.902], [8.491, 0.891, 9.941], [3.713, 9.57, 10.174], [4.77, 3.497, 5.393], [6.897, 7.448, 12.37], [10.095, 0.665, 10.157], [1.281, 0.252, 14.451], [8.081, 8.376, 6.887], [1.217, 0.791, 8.225], [6.95, 6.098, 13.253], [1.856, 8.238, 7.405], [5.214, 8.395, 14.716], [0.776, 10.299, 9.447], [8.982, 2.022, 6.607], [10.392, 9.069, 8.857], [6.891, 4.55, 10.612], [4.768, 8.265, 9.924], [5.742, 8.365, 13.152], [2.26, 1.358, 7.122], [3.602, 4.779, 7.391], [3.718, 9.927, 8.615], [8.216, 9.997, 12.554], [2.317, 4.683, 5.199], [8.175, 2.4, 10.316], [10.192, 3.895, 13.22], [7.567, 8.204, 8.447], [1.594, 2.268, 5.973], [10.159, 4.002, 5.362], [4.715, 6.122, 5.47], [6.066, 3.047, 6.276], [4.584, 5.357, 12.114], [4.287, 10.491, 11.323], [0.318, 7.854, 7.881], [0.245, 6.421, 8.654], [9.674, 10.477, 13.061], [8.157, 9.908, 6.346], [0.898, 4.808, 12.631], [4.162, 3.597, 8.333], [8.87, 4.04, 12.29], [8.436, 6.598, 16.739], [7.372, 3.883, 5.752], [3.384, 2.216, 7.934], [7.768, 0.681, 8.488], [3.17, 9.232, 7.239], [5.41, 7.195, 6.48], [4.289, 3.981, 9.902], [6.789, 7.2, 10.746], [10.481, 1.075, 13.962], [5.585, 6.609, 7.995], [2.811, 0.039, 6.346], [2.006, 9.663, 10.34], [9.612, 7.793, 6.76], [8.996, 4.578, 7.636], [4.389, 8.449, 6.548], [5.712, 3.369, 7.848], [4.686, 6.869, 14.977], [4.425, 10.371, 23.372], [7.607, 5.32, 16.183], [5.897, 10.372, 21.987], [3.537, 10.44, 19.724], [3.132, 8.629, 23.744], [8.417, 6.87, 21.793], [9.665, 6.23, 17.77], [7.286, 8.521, 20.119], [0.826, 1.679, 18.391], [8.421, 3.371, 21.794], [1.967, 8.613, 16.475], [4.425, 3.372, 23.375], [7.009, 5.124, 22.278], [7.168, 1.57, 16.549], [0.831, 5.019, 18.406], [5.892, 6.873, 21.985], [0.326, 1.621, 23.795], [0.326, 8.623, 23.797], [3.266, 3.3, 16.303], [7.313, 5.148, 20.111], [8.684, 3.392, 19.667], [9.808, 1.611, 19.843], [2.086, 5.156, 20.141], [3.172, 10.372, 21.786], [5.573, 8.62, 23.8], [2.046, 8.726, 20.065], [9.677, 3.371, 23.375], [4.863, 10.422, 18.065], [1.759, 5.126, 22.273], [2.051, 1.594, 20.121], [4.667, 3.0, 17.937], [7.307, 3.52, 18.109], [1.762, 1.624, 22.272], [0.641, 6.875, 21.982], [4.568, 8.597, 19.872], [7.012, 1.622, 22.28], [4.647, 1.609, 20.024], [9.896, 5.076, 19.957], [6.164, 1.546, 18.287], [8.612, 6.746, 19.724], [5.897, 3.373, 21.988], [4.592, 5.123, 19.55], [1.761, 8.624, 22.27], [0.646, 10.373, 21.981], [0.324, 5.123, 23.798], [5.57, 5.123, 23.801], [7.32, 1.603, 20.007], [3.559, 3.312, 19.764], [9.675, 6.872, 23.374], [8.423, 10.366, 21.794], [1.822, 6.882, 18.295], [9.824, 8.458, 19.552], [4.944, 4.751, 16.273], [8.761, 10.292, 19.659], [3.17, 3.374, 21.791], [9.68, 10.37, 23.374], [8.383, 5.124, 23.748], [8.386, 1.624, 23.749], [0.977, 8.818, 18.316], [3.13, 5.128, 23.744], [0.327, 2.382, 13.098], [3.53, 4.143, 14.335], [7.01, 8.622, 22.278], [3.165, 6.881, 21.788], [0.644, 3.374, 21.982], [3.133, 1.625, 23.743], [4.422, 6.874, 23.373], [5.574, 1.622, 23.8], [3.381, 6.86, 19.659], [2.146, 3.391, 18.353], [8.383, 8.621, 23.751], [2.908, 6.837, 16.152], [10.16, 10.421, 17.958], [2.037, 5.069, 16.534], [5.078, 0.977, 13.194], [7.414, 10.142, 18.188], [7.192, 0.106, 13.657], [9.725, 4.156, 14.74], [8.302, 3.22, 15.875], [3.986, 1.619, 15.39], [4.029, 9.51, 14.717], [8.228, 10.069, 15.828], [7.281, 6.925, 18.019], [1.708, 1.902, 16.494], [8.865, 7.859, 15.923], [2.208, 6.81, 14.28], [9.491, 1.514, 15.199], [6.826, 3.346, 14.584], [5.92, 8.643, 18.317], [2.68, 5.405, 13.092], [4.485, 7.059, 17.812], [2.635, 0.113, 15.846], [5.923, 5.062, 17.943], [5.692, 4.887, 14.218], [10.04, 3.349, 17.96]]}, "structure_after_r2SCAN": {"cell_angstrom": [10.5, 10.5, 29.0], "elements": "O Si Si Si O O O Si O O O Si Si O Si O Si Si Si O Si O O Si O O O Si Si O O O O O Si O O Si O O Si O O O O Si O O Si O O O O Si O Si O O O Si Si O O Si O O O O O O O O Hf O O Hf O O O O Hf O O Hf Hf O Hf O O O Hf O Hf O O O O O Hf O Hf O O O Hf O O Hf O O Hf Hf O O Hf O O O O Hf Hf O O O O Hf O Hf O O Hf O O O Hf O O O Hf O Hf O O Hf O O Nd O O O Zr O O Nd O O O O O O Zr Zr O Zr Zr Zr O", "tags": "11100011111001000110111001011001110001011000001100101011000001110010000121212211121221122211111221212111221211112122221122111122221211222222112111111111111111111111111", "positions_angstrom": [[5.615, 3.028, 12.197], [5.486, 4.139, 11.023], [6.191, 7.581, 9.232], [1.159, 3.825, 5.988], [6.919, 7.622, 6.004], [6.469, 1.469, 6.225], [9.843, 4.258, 9.902], [8.492, 3.762, 10.709], [8.479, 8.008, 12.304], [7.867, 10.196, 10.949], [6.499, 8.374, 15.761], [8.874, 3.632, 6.313], [10.361, 4.846, 8.489], [2.58, 10.135, 17.793], [3.841, 4.795, 5.792], [1.033, 4.197, 7.575], [7.846, 0.888, 6.902], [8.528, 0.774, 9.922], [3.781, 9.594, 10.176], [4.77, 3.497, 5.393], [7.108, 7.133, 12.172], [10.134, 0.655, 10.139], [1.604, -0.029, 14.03], [8.081, 8.376, 6.887], [1.217, 0.791, 8.225], [7.176, 5.781, 13.044], [1.856, 8.238, 7.405], [5.509, 8.098, 14.478], [0.816, 10.284, 9.446], [8.982, 2.022, 6.607], [10.392, 9.069, 8.857], [6.998, 4.414, 10.451], [4.868, 8.309, 9.94], [6.009, 8.085, 12.927], [2.26, 1.358, 7.122], [3.602, 4.779, 7.391], [3.718, 9.927, 8.615], [8.448, 9.624, 12.356], [2.317, 4.683, 5.199], [8.15, 2.224, 10.455], [10.397, 3.588, 12.996], [7.567, 8.204, 8.447], [1.594, 2.268, 5.973], [10.159, 4.002, 5.362], [4.715, 6.122, 5.47], [6.066, 3.047, 6.276], [4.771, 5.324, 11.945], [4.381, 10.532, 11.299], [0.318, 7.854, 7.881], [0.245, 6.421, 8.654], [9.94, 10.064, 12.786], [8.157, 9.908, 6.346], [1.099, 4.474, 12.372], [4.162, 3.597, 8.333], [9.004, 3.896, 12.223], [8.794, 6.211, 16.411], [7.372, 3.883, 5.752], [3.384, 2.216, 7.934], [7.768, 0.681, 8.488], [3.17, 9.232, 7.239], [5.41, 7.195, 6.48], [4.305, 3.883, 9.912], [6.841, 6.952, 10.581], [10.728, 0.722, 13.625], [5.585, 6.609, 7.995], [2.811, 0.039, 6.346], [2.056, 9.66, 10.345], [9.612, 7.793, 6.76], [8.996, 4.578, 7.636], [4.389, 8.449, 6.548], [5.712, 3.369, 7.848], [4.892, 6.598, 14.704], [4.863, 9.965, 23.023], [7.938, 4.92, 15.917], [6.335, 9.966, 21.638], [3.927, 10.046, 19.371], [3.57, 8.223, 23.395], [8.855, 6.464, 21.444], [10.027, 5.828, 17.436], [7.695, 8.128, 19.787], [1.194, 1.292, 18.066], [8.858, 2.965, 21.445], [2.28, 8.297, 16.131], [4.863, 2.966, 23.026], [7.447, 4.718, 21.93], [7.436, 1.142, 16.202], [1.199, 4.633, 18.076], [6.33, 6.467, 21.636], [0.764, 1.215, 23.446], [0.763, 8.217, 23.448], [3.555, 2.972, 15.977], [7.715, 4.744, 19.759], [9.07, 2.998, 19.318], [10.204, 1.206, 19.518], [2.489, 4.765, 19.792], [3.609, 9.966, 21.437], [6.011, 8.214, 23.451], [2.444, 8.345, 19.725], [10.115, 2.965, 23.026], [5.236, 10.028, 17.735], [2.196, 4.72, 21.924], [2.456, 1.204, 19.783], [5.03, 2.617, 17.589], [7.668, 3.095, 17.77], [2.2, 1.218, 21.923], [1.079, 6.469, 21.633], [4.959, 8.204, 19.537], [7.45, 1.216, 21.931], [5.042, 1.217, 19.684], [10.286, 4.69, 19.64], [6.521, 1.153, 17.965], [9.008, 6.354, 19.376], [6.335, 2.967, 21.639], [4.986, 4.722, 19.218], [2.199, 8.218, 21.922], [1.084, 9.967, 21.632], [0.761, 4.717, 23.449], [6.008, 4.717, 23.452], [7.72, 1.201, 19.674], [3.947, 2.917, 19.408], [10.113, 6.466, 23.026], [8.861, 9.96, 21.445], [2.2, 6.521, 17.953], [10.219, 8.06, 19.212], [5.254, 4.389, 15.945], [9.146, 9.892, 19.312], [3.607, 2.968, 21.442], [10.118, 9.964, 23.025], [8.821, 4.718, 23.399], [8.824, 1.218, 23.4], [1.356, 8.451, 17.988], [3.567, 4.722, 23.395], [0.415, 2.049, 12.736], [3.702, 3.919, 14.062], [7.448, 8.216, 21.929], [3.603, 6.475, 21.44], [1.082, 2.968, 21.633], [3.571, 1.219, 23.394], [4.86, 6.468, 23.024], [6.011, 1.216, 23.452], [3.784, 6.467, 19.306], [2.511, 2.998, 18.019], [8.821, 8.215, 23.402], [3.161, 6.488, 15.841], [10.515, 10.033, 17.607], [2.321, 4.702, 16.239], [5.514, 0.835, 13.071], [7.792, 9.75, 17.855], [7.498, -0.283, 13.534], [10.057, 3.766, 14.559], [8.568, 2.81, 15.573], [4.261, 1.353, 14.995], [4.421, 9.298, 14.472], [8.58, 9.678, 15.583], [7.666, 6.552, 17.694], [2.017, 1.544, 16.15], [9.224, 7.475, 15.598], [2.339, 6.52, 14.051], [9.793, 1.095, 14.92], [7.076, 2.957, 14.314], [6.294, 8.248, 17.97], [2.848, 5.184, 12.812], [4.873, 6.646, 17.502], [2.905, -0.21, 15.461], [6.285, 4.672, 17.588], [5.902, 4.511, 13.899], [10.411, 2.961, 17.661]]}, "notes_on_the_results": {"known_limit": "Where our DFT code holds a lanthanide's 4f shell in the core, it uses pslibrary's PAW files with an added f projector. That projector was set by agreement with VASP, so a repeat in VASP isn't wholly independent. "}, "run_times": ["melt and quench of 2 cells with the learned potential PET-MAD, 64 runs (167 atoms): 2,151 to 5,577 s each on 4 vCPUs (AMD EPYC, Intel Xeon).", "r²SCAN relaxation in our DFT code, 128 runs (167 atoms): 138 to 775 s each on 16 vCPUs (AMD EPYC, Intel Xeon).", "HSE06 single point in our DFT code, 4 runs (167 atoms): 468 to 963 s each on 16 vCPUs (AMD EPYC, Intel Xeon)."]}